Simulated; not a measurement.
{"material": "amorphous Al₇₄B₂₆ oxide", "family": "silicate glasses and oxynitrides", "design": {"base": "Al", "second": "B", "second_percent": 26, "third": null, "third_percent": 0, "fourth": null, "fourth_percent": 0, "nitrogen": 0}, "nominal_atomic_percent": {"Al": 29.6, "B": 10.4, "O": 60.0}, "method": "The learned potential PET-MAD-S 1.6 cooled 6 melts of about 100 atoms (starting temperature 3400 to 3700 K) at 93 to 100 K/ps, with its pressure corrected to DFT's, to 45% of their starting temperature, and then to 300 K in a few ps. r²SCAN+rVV10 then relaxed each glass's atoms and volume at 0 K. Springs kept the hot anions from pairing. So fast a quench leaves more disorder than a real glass has, and the composition may really crystallise or unmix. VASP then calculated the cells in r²SCAN+rVV10 at one k-point, without spin. A cell counts as relaxed if no force is over 0.15 eV/Å. A learned potential proposes how the ions follow a strain or a field, and directions in which it slides are pinned. That can leave one cell's modulus a fifth too high. The moduli are Voigt's averages, an upper bound. Neighbours are counted within 1.32 times the cation's usual distance to its three nearest anions, and their means are over the cations. The mean bond length averages each kind of bond's median. The formation energy is from the elements' crystals and molecules, whose runs had their own cutoff and k-meshes, with no correction. The electrons' responses are plain r²SCAN's. The spectrum is of independent electrons on a finer mesh, with the empty bands raised by HSE06's shift. Tauc's line is fitted where α is 30,000 to 200,000 per cm, and no gap is given where it ends well below the cells' lowest transitions. The index is at 633 nm, from ε∞ in a finite field, with that spectrum's dispersion.", "check_against_measurements": {"summary": "Against measurements on dense films and bulk glasses of oxides and oxynitrides, this method's mean error, and its root-mean-square error in a change, were: density 1% low and 5% (45 cases); Young's modulus 18% low and 21% (29 cases); index 1% high and 3% (34 cases); dielectric constant κ 3% low and 37% (76 cases); Tauc gap 13% low and 23% (31 cases, and 1 with no value). Over amorphous materials of all sorts, they were 1% high and 2% for 50 bond lengths, and 1% high and 13% for 53 coordination numbers. No formation energy or thermal conductivity was compared.", "properties": {"density": {"bar": "met", "least_change_taken_as_resolved": "12%"}, "Young's modulus": {"bar": "missed, with an error in a change of 21% (23% among films), against a bar of 11% and 64% for predicting no change", "least_change_taken_as_resolved": "26%"}, "refractive index": {"bar": "missed, with an error in a change of 4.1% among films, against a bar of 3.5% and 19% for predicting no change", "least_change_taken_as_resolved": "7%"}, "dielectric constant κ": {"bar": "missed, with an error in a change of 37% (45% among films), against a bar of 15% and 90% for predicting no change", "least_change_taken_as_resolved": "45%"}, "Tauc gap": {"bar": "missed, with an error in a change of 23%, against a bar of 9% and 39% for predicting no change", "least_change_taken_as_resolved": "26%"}, "mean bond length": {"bar": "missed, with an error in a change of 2.7% among films, against a bar of 2% and 22% for predicting no change", "least_change_taken_as_resolved": "4%"}, "mean coordination number": {"bar": "missed, with an error in a change of 13% (15% among films), against a bar of 10% and 69% for predicting no change", "least_change_taken_as_resolved": "17%"}}}, "density_g_per_cm3": {"mean": 2.928, "standard_error": 0.052, "cells": 6}, "youngs_modulus_gpa": {"mean": 144.699, "standard_error": 9.341, "cells": 6}, "refractive_index": {"mean": 1.641, "standard_error": 0.013, "cells": 4}, "static_dielectric_constant": {"mean": 7.067, "standard_error": 0.408, "cells": 4}, "tauc_gap_ev": {"mean": 5.997, "standard_error": 0.079, "cells": 4}, "mean_coordination": {"mean": 4.262, "standard_error": 0.063, "cells": 6}, "mean_bond_length_angstrom": {"mean": 1.731, "standard_error": 0.003, "cells": 6}, "formation_energy_ev_per_atom": {"mean": -3.033, "standard_error": 0.005, "cells": 6}, "reuss_lower_bound_on_youngs_modulus_gpa": 139.516, "neighbours": {"Al": {"O": {"number": 4.624, "median_distance_angstrom": 1.814}}, "B": {"O": {"number": 3.226, "median_distance_angstrom": 1.392}}, "O": {"Al": {"number": 2.286, "median_distance_angstrom": 1.814}, "B": {"number": 0.556, "median_distance_angstrom": 1.392}}}, "spectrum": {"note": "Near and below the gap it includes the defect states that so fast a quench leaves.", "photon_energy_ev": [5.0, 5.5, 6.0, 6.5, 7.0, 7.5, 8.0, 8.5, 9.0], "epsilon_2": [0.0, 0.0, 0.013, 0.07, 0.17, 0.326, 0.524, 0.735, 0.974]}, "notes_on_the_results": {"remarks": ["HSE06's highest filled and lowest empty levels at Γ, which may be a defect's, lie 5.68, 5.83, 5.70, 5.78 eV apart in the cells. It puts the six levels on each side of the gap 1.14 eV further apart, on average, than r²SCAN does.", "Tauc's line is fitted to the cells' mean r²SCAN spectrum of independent electrons, raised by that much, where α is 30,000 to 200,000 cm⁻¹. α first reaches 10,000 cm⁻¹ at 6.45 eV and 100,000 cm⁻¹ at 7.90 eV.", "The cells' own indices are 1.604, 1.643, 1.655, 1.662, and those cells' mean density is 2.940 g/cm³."]}, "run_times": ["melt and quench on the learned potential PET-MAD-S 1.6 (with VASP's single points, to correct its pressure), 6 runs (100 atoms): 2,738 to 7,703 s each on 4 vCPUs (AMD EPYC, Intel Xeon).", "r²SCAN+rVV10 relaxation in VASP, 6 runs (100 atoms): 159 to 470 s each on 16 vCPUs (AMD EPYC, Intel Xeon).", "r²SCAN response to a field in VASP, 4 runs (100 atoms): 273 to 833 s each on 16 vCPUs (AMD EPYC, Intel Xeon).", "r²SCAN+rVV10 force constants in VASP, 4 runs (100 atoms): 369 to 530 s each on 16 vCPUs (AMD EPYC, Intel Xeon).", "r²SCAN+rVV10 elastic constants in VASP, 6 runs (100 atoms): 475 to 776 s each on 16 vCPUs (AMD EPYC, Intel Xeon).", "HSE06 levels in VASP, 4 runs (100 atoms): 90 to 142 s each on 16 vCPUs (AMD EPYC, Intel Xeon).", "r²SCAN optical spectrum in VASP, 4 runs (100 atoms): 263 to 770 s each on 16 vCPUs (AMD EPYC, Intel Xeon)."]}